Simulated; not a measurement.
{"formula": "CoGe", "space_group": "C2/m", "property": "electron–phonon coupling and superconductivity", "method": {"name": "Harmonic phonons and their coupling to the electrons by linear response in r²SCAN, without spin–orbit coupling, and then the isotropic Eliashberg equations, with an assumed μ* of 0.13, the conventional value (arXiv:cond-mat/9604124), which we take at the phonons' root mean square energy", "program": "dft", "known_error": "In our tests on 39 superconductors it gave 0.3 to 5.5 times the measured transition temperature, and typically 1.3 times, on 20 its λ was typically 1.5 times the value inferred from experiment, and a few metals that hardly superconduct, or don't, got transitions of up to 12 K."}, "notes": ["The mesh of phonons stands for a supercell 11 Å wide. The electrons' smearing of 0.4 eV, with which the phonons were calculated, can hide a weak charge-density wave. For the sums over the Fermi surface, the phonons and their coupling were interpolated onto a much denser mesh.", "A transition temperature of zero means that none was found down to 0.1 K.", "The remaining notes are on the crystal's structure and ground state.", "r²SCAN puts the magnetic metals Cr, Fe and Co too low in energy beside many of their compounds, so one that has been made can seem unstable, most of all where that element is among its competing phases."], "caution": "Some of these results are doubtful; see the notes after them.", "structure": {"cell": {"a": 11.608, "b": 3.715, "c": 4.873, "beta": 99.31}, "sites": [["Co", "2a", 0, 0, 0], ["Co", "2c", 0, 0, 0.5], ["Co", "4i", 0.1955, 0, 0.3253], ["Ge", "4i", 0.1838, 0, 0.8179], ["Ge", "4i", 0.4312, 0, 0.7197]], "relaxed_in": "r²SCAN", "starting_structure": "a calculated one from the Materials Project"}, "values": {"electron_phonon_coupling_lambda": 0.28, "lambda_by_the_element_that_moves": {"Co": 0.12, "Ge": 0.16}, "three_lowest_branches_share_of_lambda_percent": 27, "most_strongly_coupled_share_of_the_zone_that_gives_half_of_lambda_percent": 44, "superconducting_temperature_K": 0.0, "superconducting_temperature_at_other_mu_star_K": {"0.10": 0, "0.16": 0}, "superconducting_temperature_anisotropic_K": 0.0, "sommerfeld_coefficient_with_phonon_enhancement_mJ_per_K2_per_mol_of_formula_units": 2.8, "states_of_both_spins_at_fermi_level_per_eV_per_atom": 0.47, "plasma_energy_eV": 4.4, "root_mean_square_fermi_speed_1e6_m_per_s": 0.46, "coupling_weighted_logarithmic_mean_phonon_energy_meV": 18, "coupling_weighted_root_mean_square_phonon_energy_meV": 21, "lambda_times_mean_square_phonon_energy_meV2": 130, "phonon_energy_below_which_half_of_lambda_lies_meV": 19, "highest_phonon_energy_meV": 48}, "ground_state": {"method": "r²SCAN", "program": "dft", "energy_above_hull_meV_per_atom": 58, "magnetic_order": "none"}, "notes_on_the_results": {"notes": ["With an eighth of the points on the mesh for the Fermi surface, λ comes out 1% lower. The full mesh's density of states is within 3% of the converged one. The phonons' own mesh wasn't refined. At q = (0.5, 0.5, 0), q = (0.5, 0.5, −0.5), q = (1, 0, 0) and q = (1, 0, −0.5) in the reciprocal axes of the cell that is given, where a distortion would double the primitive cell, the phonons are merely interpolated, so an instability there could be missed.", "The remaining notes are on the crystal's structure and ground state.", "The crystal lies 58 meV per atom above another structure of this formula, one built by analogy with a form of NiGe, in space group Pnma."]}, "run_times": {"this_property": ["r²SCAN single point (8 atoms, 100 k-points): 6 s on 4 vCPUs (AMD EPYC).", "r²SCAN single point (8 atoms, 972 k-points): 9 s on 16 vCPUs (AMD EPYC).", "r²SCAN relaxation (8 atoms, 392 k-points, 5 steps): 11 s on 16 vCPUs (AMD EPYC).", "r²SCAN DFPT electron–phonon coupling with its ground state, Boltzmann resistivity and Eliashberg equations (8 atoms, 324 k-points, 12-point q-mesh, 6,144-point fine k- and q-mesh): 3.2 h on 60 vCPUs (Intel Xeon).", "Together these used 195 vCPU-hours."]}}